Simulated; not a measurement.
{"formula": "Cs2OsCl6", "space_group": "Fm-3m", "property": "relaxed structure and formation energy", "method": {"name": "r²SCAN+rVV10", "program": "dft"}, "notes": ["A learned potential took the relaxation's first steps, and DFT finished it. No distortion of lower symmetry was looked for, except any that an order of spins or orbitals brings, so the crystal may be unstable against one.", "The values with spin–orbit coupling rest on a further run, with no atom moved and the spins started along c. All the others leave it out.", "The hull is built from a list of measured and predicted phases of these elements, in the same method. Most of those were relaxed by a learned potential and then loosely by DFT, which in a few left the potential's cell as it was.", "In our tests the cohesive energies of 22 transition metals missed by 0.4 eV per atom on average, and a compound carries its elements' errors in proportion.", "The formation energy is relative to bcc Cs, hcp Os and Cl₂ molecules.", "Our list of phases has no other structure of this formula, so none was compared.", "Its two gaps alone don't show whether spin–orbit coupling has inverted the bands.", "Without a U, the gap in r²SCAN+rVV10 of a compound with moments on an open d shell can be several times too narrow.", "With spin–orbit coupling a gap in r²SCAN+rVV10 is usually too narrow, unless the bands are inverted, so it needn't be nearer the real one than the gap without.", "The magnetic orders were compared without spin–orbit coupling, which is strong on Os, and can change which is lowest.", "r²SCAN+rVV10 can choose the wrong magnetic order, or give one to a crystal that really has none."], "caution": "Some of these results are doubtful; see the notes after them.", "structure": {"cell": {"a": 10.124}, "sites": [["Cs", "8c", 0.25, 0.25, 0.25], ["Os", "4a", 0, 0, 0], ["Cl", "24e", 0.2317, 0, 0]], "relaxed_in": "r²SCAN+rVV10", "before_relaxation": {"source": "a calculated one, made by putting other elements into a structure from the Materials Project or the Crystallography Open Database and relaxing it with the learned potential PET-OMat", "space_group": "Fm-3m", "cell": {"a": 10.555}, "sites": [["Cs", "8c", 0.25, 0.25, 0.25], ["Os", "4a", 0, 0, 0], ["Cl", "24e", 0.2234, 0, 0]]}}, "values": {"formation_energy_eV_per_atom": -1.556, "energy_above_hull_meV_per_atom": 0, "cohesive_energy_eV_per_atom": 3.56, "band_gap_eV": 0.41, "gap_is_direct": false, "least_direct_gap_eV": 0.44, "density_g_per_cm3": 4.28, "volume_Å3_per_atom": 28.82, "magnetic_order": "ferromagnetic", "kind_of_order_is_decided_in_this_method": false, "net_moment_μB_per_formula_unit": 2.0, "formation_energy_with_spin_orbit_eV_per_atom": -1.566, "band_gap_with_spin_orbit_eV": 0.19, "dimensions_of_bonding": 3, "is_polar": false, "nearest_neighbours_Å": {"Os–Cl": 2.35, "Cs–Cl": 3.58}, "neighbours": {"Cs": "12 Cl at 3.58 Å [CsCl₁₂ cuboctahedron]", "Os": "6 Cl at 2.35 Å [OsCl₆ octahedron]", "Cl": "1 Os at 2.35 Å and 4 Cs at 3.58 Å"}, "lowest_mixture_of_other_formulas": [{"formula": "CsOsCl6", "space_group": "C2/c", "share_of_atoms": 0.444, "formation_energy_eV_per_atom": -1.198, "structure_is_from": "OQMD"}, {"formula": "Cs3Os2Cl9", "space_group": "P6_3/mmc", "share_of_atoms": 0.389, "formation_energy_eV_per_atom": -1.443, "structure_is_by_analogy": true}, {"formula": "CsCl", "space_group": "Pm-3m", "share_of_atoms": 0.167, "formation_energy_eV_per_atom": -2.341, "structure_is_from": "the Materials Project"}], "energy_above_that_mixture_meV_per_atom": -72}, "measured": ["Measured: density 4.24 g/cm³ (cubic)."], "notes_on_the_results": {"notes": ["Opposed spins lay about as low or lower in the rougher runs, and that order may not have been relaxed in the structure by which parallel spins then gained, so the kind of order isn't decided.", "The relaxed crystal is itself among the listed phases, one built by analogy with a form of Cs₂ReCl₆.", "A distortion to a lower symmetry strains the crystal by up to 0.2%, which is averaged out in the structure that is given.", "The band gap is indirect, from a point near k = (0.57, 0.57, 0) to Γ. Both edges of the gap belong to the minority spin. The least direct gap within one spin lies at a point near k = (0.58, 0.28, 0.28). Here k is in the reciprocal axes of the conventional cell.", "By the formula's charges, its Os has four 5d electrons, and in an octahedron spin–orbit coupling usually leaves such an ion with no moment (J = 0). So the real crystal may well have no moments on Os, and no order of them. In our tests K₂OsBr₆ and Ba₂YIrO₆ kept their moments even with the coupling, though both are really non-magnetic (Warzanowski et al., doi:10.1103/PhysRevB.108.125120, 2023; and Hammerath et al., arXiv:1707.06027, 2017)."], "on_the_method": {"known_error": "On compounds with a large volume per atom in our tests, it missed measured formation enthalpies by 0.06 eV per atom and volumes by 1.7% on average. Its competing phases and elements may have used any of our builds. Put on one zero, their energies agreed within 0.13 meV per atom in nine of ten, but about one magnetic run in fifty ended in another state."}}, "run_times": {"relaxation_and_ground_state": ["r²SCAN+rVV10 single point, 7 runs (spin-polarised): from 17 s (9 atoms, 4×4×4 k-mesh, light settings) to 66 s (9 atoms, 7×7×7 k-mesh) on 4 vCPUs (Intel Xeon), summing to 4.0 min.", "r²SCAN+rVV10 relaxation (9 atoms, 5×5×5 k-mesh, spin-polarised, 4 steps): 29 s on 16 vCPUs (AMD EPYC).", "r²SCAN+rVV10 single point, 4 runs (light settings): from 7 s (9 atoms, 4×4×4 k-mesh) to 24 s (18 atoms, 32 k-points, spin-polarised) on 4 vCPUs (Intel Xeon), summing to 60 s.", "r²SCAN+rVV10 single point, 7 runs (spin-polarised): from 5 s (9 atoms, 196 k-points) to 40 s (36 atoms, 36 k-points) on 16 vCPUs, summing to 1.7 min.", "r²SCAN+rVV10 relaxation, 3 runs (spin-polarised): from 9 s (9 atoms, 4×4×4 k-mesh, 6 steps) to 1.9 min (36 atoms, 16 k-points, 6 steps) on 16 vCPUs, summing to 2.3 min.", "r²SCAN+rVV10 single point with band energies, 3 runs (9 atoms, 196 k-points, spin-polarised): from 6 s (bands at 12 k-points) to 10 s (bands at 35 k-points) on 16 vCPUs (AMD EPYC), summing to 24 s.", "r²SCAN+rVV10 single point with band energies (9 atoms, 4×4×4 k-mesh, bands at 16 k-points, spin-polarised): 71 s on 4 vCPUs (Intel Xeon).", "r²SCAN+rVV10+SOC single point with band energies, 2 runs (9 atoms, 4×4×4 k-mesh): 13 s (with a search for the band edges over many further k-points) and 14 s (bands at 16 k-points) on 16 vCPUs (AMD EPYC).", "Together these used 1.8 vCPU-hours."]}}